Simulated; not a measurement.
{"formula": "YSi3N5", "space_group": "P2_12_12_1", "property": "point defect", "of": {"defect": "Al on Si's site", "site": ["Si", "4a", 0.0412, 0.9634, 0.0399]}, "method": {"name": "HSE06 supercell at one k-point, with the atoms held where r²SCAN left them after a search in PBEsol, and corrected for its size", "program": "VASP 6.6.1, with our DFT code for the band gap and the permittivities, and pydefect 0.10.1 for the correction", "known_error": "Only two deep acceptors' levels were checked, which were 0.06 and 0.13 eV deeper than measured; it binds localised holes less deeply than our study in r²SCAN, by up to 2 eV in the widest gaps."}, "notes": ["Only the nearest neighbours are listed, so longer bonds may be left out.", "The remaining notes are on the crystal's structure and ground state.", "The gap in r²SCAN is typically 20 to 30% too narrow, by our tests."], "caution": "Some of these results are doubtful; see the notes after them.", "structure": {"cell": {"a": 4.715, "b": 7.74, "c": 11.158}, "sites": [["Y", "4a", 0.0034, 0.0536, 0.3201], ["Si", "4a", 0.0039, 0.7914, 0.5824], ["Si", "4a", 0.0318, 0.6626, 0.8354], ["Si", "4a", 0.0412, 0.9634, 0.0399], ["N", "4a", 0.0782, 0.8431, 0.9163], ["N", "4a", 0.1812, 0.8819, 0.1693], ["N", "4a", 0.183, 0.7045, 0.6994], ["N", "4a", 0.2048, 0.4782, 0.9002], ["N", "4a", 0.2275, 0.1452, 0.9839]], "relaxed_in": "r²SCAN", "starting_structure": "a guess, made by putting other elements into another crystal's structure, and relaxing or resizing it with learned potentials"}, "values": {"host_band_gap_eV": 5.14, "stable_charges": [0, -1], "further_charges_may_be_stable": true, "transition_levels": [{"charges": "0/-1", "above_valence_band_eV": 0.84, "below_conduction_band_eV": 4.3}]}, "ground_state": {"method": "r²SCAN", "program": "our DFT code", "energy_above_hull_meV_per_atom": 31, "magnetic_order": "none"}, "notes_on_the_results": {"notes": ["Charges from +1 to −1 were calculated, in a supercell of 72 atoms whose images lie 9.1 Å apart. There, at one mean-value k-point, away from Γ, VASP relaxed ten defect structures with PBEsol, and then, with r²SCAN, the best at each charge that the defect held. A relaxation stops, often at its first step in the second functional, once it is predicted to gain under 4 meV more in the first or 8 meV in the second, and that gain is counted. One that runs out of steps may have up to 50 meV left. The size correction (after Kumagai and Oba) uses a static permittivity of 12.4 to 17.3 by axis. Of three sites it is on the one that is lowest at a charge of −1, by 0.01 and 0.69 eV in PBEsol. Its other charges were started only there, and on another site its levels may differ.", "VASP then ran HSE06 on two of the defect's structures and on the perfect cell, with the atoms held. Those are the states that were stable in r²SCAN or might become so, and the hybrid hasn't tested any other charge. The valence-band top is the perfect cell's highest level, moved by r²SCAN's step from its k-point to the true top, and the gap of 5.1 eV is HSE06's by our DFT code.", "As the Fermi level rises through the gap, the defect's charge goes from 0 to −1. (0/−1) lies 0.84 eV above the valence-band top and 4.30 eV below the conduction-band bottom. No positive state was found to be stable in the gap (but no starting structure put a second hole into the first one's distortion).", "Counting from the valence-band top, the study from r²SCAN's energies, in the same gap, has (0/−1) at 0.98 eV. That study's energy at a charge of 0 isn't plain r²SCAN's, whose self-interaction tends to spread a carrier. The trapped hole's energy is taken from its orbital, as calculated in the same structure without that carrier.", "At a charge of −1, it has 4 N at 1.78 to 1.89 Å, where Si had 4 N at 1.67 to 1.78 Å. At a charge of 0, with one unpaired electron and 66% of the atoms' spin on one N, it has 4 N at 1.82 to 1.87 Å, where Si had 4 N at 1.67 to 1.78 Å.", "With self-interaction taken out, the study in r²SCAN traps a hole 0.98 eV from the valence-band top, at a charge of 0. Methods can differ by half an eV or more on such a carrier, even on one structure.", "HSE06 often makes so wide a gap too narrow, by a few tenths of an eV or, in the widest, by over 2 eV, so levels may lie further from one edge or both than is given, and one just inside the true gap may be missed."]}, "run_times": {"this_property": ["Our DFT code, r²SCAN single point (36 atoms, 30 k-points): 22 s on 4 vCPUs (AMD EPYC).", "Our DFT code, HSE06 single point with band energies (36 atoms, 18 k-points, bands at 6 k-points): 3.4 min on 16 vCPUs (AMD EPYC).", "Our DFT code, r²SCAN single point with band energies (36 atoms, 72 k-points, bands at 4 k-points): 16 s on 16 vCPUs (AMD EPYC).", "Our DFT code, r²SCAN DFPT Γ-point phonons, permittivity and Born charges with their ground state (36 atoms, 30 k-points, further k-points of its own for the field's response): 2.4 min on 16 vCPUs (AMD EPYC).", "pydefect, finite-size charge corrections, 18 runs: 2 to 4 s each on 4 vCPUs, summing to 47 s.", "Its runs, timed or not, include those on the perfect crystal, and the semilocal search for the defect's structures."]}}